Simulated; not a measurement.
{"formula": "Pb4Ga4GeS12", "space_group": "P-42_1c", "property": "relaxed structure and ground state", "method": {"name": "PBE+D3", "program": "dft", "in_general": "The crystal is relaxed with density functional theory in a plane-wave PAW code, using PBE+D3, with spin. That is PBE, a GGA functional, with the D3(BJ) correction for dispersion forces. DFT starts from a learned potential's guess (PET-MAD or PET-OMat) where that lies near the starting structure, and from the starting structure too where the guess goes far. A few collinear magnetic orders are tried wherever a moment survives, and the relaxation keeps the starting symmetry unless such an order lowers it. All this is at 0 K, for perfectly ordered crystals, without zero-point energy, spin–orbit coupling or a Hubbard U.", "caveats": ["Spin–orbit coupling, which is left out, may narrow this gap. In our tests on 186 insulators with lead, pooled over methods from PBE and r²SCAN to hybrids and G₀W₀, it took 0.3 eV off the gap in the median, and up to 1.4."]}, "structure": {"cell": {"a": 12.689, "c": 6.04}, "sites": [["Pb", "8e", 0.01, 0.3167, 0.4218], ["Ga", "8e", 0.1482, 0.7659, 0.9533], ["Ge", "2a", 0, 0, 0], ["S", "8e", 0.0168, 0.6419, 0.9521], ["S", "8e", 0.0908, 0.0964, 0.244], ["S", "8e", 0.189, 0.7983, 0.3155]], "relaxed_in": "PBE+D3", "starting_structure": "a measured one from the Crystallography Open Database", "before_relaxation": {"space_group": "P-42_1c", "cell": {"a": 12.673, "c": 6.128}, "sites": [["Pb", "8e", 0.0106, 0.3139, 0.4118], ["Ga", "8e", 0.1482, 0.7645, 0.9509], ["Ge", "2a", 0, 0, 0], ["S", "8e", 0.0176, 0.6401, 0.9641], ["S", "8e", 0.0933, 0.0957, 0.2388], ["S", "8e", 0.1912, 0.797, 0.3044]]}}, "values": {"volume_Å3_per_atom": 23.15, "density_g_per_cm3": 5.35, "formation_energy_eV_per_atom": -0.64, "band_gap_eV": 2.18, "least_direct_gap_eV": 2.26, "magnetic_order": "none"}, "measured": ["Measured at an unlisted temperature: a = 12.673 Å and c = 6.128 Å (Chen et al., Inorganic Chemistry, 2013; COD 4335589). The relaxed volume is 1.2% smaller. In the measured cell, the relaxed fractional coordinates put every atom within 0.08 Å of its measured place."], "notes_on_the_results": {"notes": ["Relaxed Pb₄Ga₄GeS₁₂: space group P-42_1c, 42 atoms in the primitive cell, 23.15 Å³ per atom, 5.35 g/cm³", "Neighbours: Pb has 7 S at 2.87 to 3.33 Å [1 more S at 3.76 Å]. Ga has 4 S (1 at 2.27, 2 at 2.29 and 1 at 2.30 Å) [GaS₄ tetrahedron, angles 104 to 115°]. Ge has 4 S at 2.23 Å [GeS₄ tetrahedron, angles 97 to 116°]. S1 has 1 Ga at 2.29 Å and 4 Pb at 2.87 to 3.26 Å. S2 has 1 Ge at 2.23 Å, 1 Ga at 2.27 Å (Ge–S–Ga 103°) and 1 Pb at 3.17 Å. S3 has 2 Ga at 2.29 and 2.30 Å (107° apart) and 2 Pb at 2.99 and 3.33 Å. The shortest Ga–Ge distance is 3.53 Å, Pb–Ga 3.53 Å and Ga–Ga 3.69 Å.", "Formation energy: −0.640 eV per atom, from fcc Pb (space group Fm-3m), α-Ga (space group Cmce), Ge (space group Fd-3m) and orthorhombic S₈ (space group Fddd).", "Magnetism: no moments survive from a start with parallel spins.", "Band gap (PBE+D3): 2.18 eV, indirect, from M to A. The least direct gap is 2.26 eV, at A. Spin–orbit coupling, which is left out, may narrow this gap. In our tests on 186 insulators with lead, pooled over methods from PBE and r²SCAN to hybrids and G₀W₀, it took 0.3 eV off the gap in the median, and up to 1.4."]}, "run_times": {"this_calculation": ["The learned potential PET-MAD, first guess at the structure, which DFT may not use (42 atoms): 26 s on 4 vCPUs (AMD EPYC).", "PBE+D3 single point (42 atoms, 12 k-points, spin-polarised): 59 s on 4 vCPUs (AMD EPYC).", "PBE+D3 single point (42 atoms, 54 k-points): 24 s on 16 vCPUs (AMD EPYC).", "PBE+D3 relaxation (42 atoms, 12 k-points, 7 steps): 42 s on 16 vCPUs (AMD EPYC).", "PBE+D3 single point with band energies, 2 runs (42 atoms, 12 k-points): 28 s (bands at 25 k-points) and 59 s (bands at 35 k-points) on 16 vCPUs (AMD EPYC).", "s-dftd3, D3 dispersion energies at several volumes (42 atoms): 1 s on 4 vCPUs (AMD EPYC).", "Together these used 47 vCPU-minutes."]}}